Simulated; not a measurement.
{"formula": "La6IrO12", "space_group": "R-3", "property": "Bader charges", "method": {"name": "r²SCAN, with Bader's analysis of the density", "program": "our DFT code", "known_error": "In our tests on over 100 crystals, our DFT code's and VASP's mean charges of an element differed by 0.01 e in the median, and by about 0.3 e at most, in perchlorates, where our DFT code's match a calculation with all the electrons."}, "notes": ["Sites are numbered by element in the order of the structure's list, and are given only where an element's atoms differ by 0.05 e or more.", "A Bader charge is not an oxidation state: in a salt it's usually smaller, and in an alloy it also counts how the atoms share the space.", "Our own script averages the atoms' charges, and gives any maximum of the density on a bond between two like atoms of a non-metal or metalloid to those atoms.", "The values leave out spin–orbit coupling.", "The remaining notes are on the crystal's structure and ground state.", "With spin–orbit coupling a gap in r²SCAN is usually too narrow, so it needn't be nearer the real one than the gap without.", "The magnetic orders were compared without spin–orbit coupling, which is strong on Ir, and can change which is lowest.", "r²SCAN can choose the wrong magnetic order, or give one to a crystal that really has none."], "caution": "The crystal's structure or ground state is in some doubt; see the notes after the results.", "structure": {"cell": {"a": 10.309, "c": 9.925}, "sites": [["La", "18f", 0.0478, 0.2556, 0.6489], ["Ir", "3a", 0, 0, 0], ["O", "18f", 0.0375, 0.2279, 0.405], ["O", "18f", 0.042, 0.1771, 0.8941]], "relaxed_in": "r²SCAN", "starting_structure": "a calculated one from the Alexandria database"}, "values": {"mean_charges_e": {"La": 2.13, "Ir": 2.28, "O": -1.26}, "charges_of_unlike_sites_e": {"O1": -1.37, "O2": -1.15}, "mean_basin_volumes_Å3": {"La": 19.0, "Ir": 11.2, "O": 15.0}}, "ground_state": {"method": "r²SCAN", "program": "our DFT code", "energy_above_hull_meV_per_atom": 0, "magnetic_order": "antiferromagnetic"}, "notes_on_the_results": {"notes": ["The remaining notes are on the crystal's structure and ground state.", "The ground state's band edges weren't searched for again with spin–orbit coupling, so its gap with that may be too wide.", "Without a U, the gap in r²SCAN of a compound with moments on an open d shell can be several times too narrow."]}, "run_times": {"this_property": ["Our DFT code, r²SCAN single point with Bader charges (38 atoms, 81 k-points, spin-polarised): 45 s on 16 vCPUs (Intel Xeon)."]}}